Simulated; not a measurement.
{"formula": "Ru2GeSi", "space_group": "P4/mmm", "property": "Mössbauer parameters", "of": {"nucleus": "99Ru"}, "method": {"name": "r²SCAN", "program": "dft", "known_error": "In our tests its isomer shifts missed 11 measured ones by 0.06 mm/s on average, of a range of 1.9."}, "notes": ["The parameters are for atoms at rest. Velocities are for the γ ray of 89.4 keV. The coupling is eQVzz, for the excited level's tabulated quadrupole moment Q of +231 mb (Stone, IAEA, INDC(NDS)-0833, 2021).", "The isomer shift is against Ru metal, from the density at the nucleus by a straight line that is fitted to the measured shifts of 11 sites. Four of those are complex ions, which we calculated in salts of our own choice. We haven't compared this nucleus's calculated couplings with measured ones."], "structure": {"cell": {"a": 2.957, "c": 5.946}, "sites": [["Ru", "2g", 0, 0, 0.2589], ["Ge", "1c", 0.5, 0.5, 0], ["Si", "1d", 0.5, 0.5, 0.5]], "relaxed_in": "r²SCAN", "starting_structure": "a calculated one from the Alexandria database"}, "values": {"sites": {"Ru": {"isomer_shift_mm_per_s": -0.54, "quadrupole_coupling_mm_per_s": 0.04, "Vzz_1e21_V_per_m2": 0.51, "asymmetry": 0, "Vzz_axis": "along c"}}}, "ground_state": {"method": "r²SCAN", "program": "dft", "energy_above_hull_meV_per_atom": 42, "magnetic_order": "none"}, "notes_on_the_results": {"notes": ["By Löwdin's projections, Ru's d orbitals hold 7.57 electrons, and dxy + dx²−y² − (dxz + dyz)/2 − dz² is +0.01, with z along the axis of Vzz. These counts move charge from anions to cations, so they compare only between sites with like neighbours, and to about 0.03 electron. A positive imbalance makes Vzz more positive, but uneven p orbitals, which aren't counted, often outweigh it."]}, "run_times": {"this_property": ["r²SCAN single point with electric field gradients (4 atoms, 18,772 k-points): 14 s on 16 vCPUs (AMD EPYC).", "r²SCAN single point with electric field gradients (4 atoms, 7,744 k-points): 19 s on 4 vCPUs (AMD EPYC).", "r²SCAN single point (4 atoms, 3,872 k-points): 17 s on 4 vCPUs (AMD EPYC).", "Together these used 6.1 vCPU-minutes."]}}